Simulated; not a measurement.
{"material": "amorphous Ta₂O₅ on Si₃Ge", "family": "amorphous insulators on silicon, germanium and other cubic channels", "design": {"channel": "Si3Ge", "host": "Ta", "guest": null, "share": 0.2, "nitrogen": 0}, "what": "one periodic stack of amorphous Ta₂O₅ and Si₃Ge(001), with two interfaces", "formula": "Ta32Ge24O96Si64", "method": "A stack is periodic, with two abrupt interfaces on Si₃Ge(001), and has no native oxide, interlayer, hydrogen or fixed charge. The insulator has just enough extra anions to take the electrons of the faces' cut bonds. The channel is an unstrained, ordered cell of eight atoms, and not a random alloy. The insulator was melted and quenched between the faces by the learned potential PET-MAD, with every mass set to 25 u, under restraints that keep the channel whole, its back bonds free of anions, the anions apart and the film unpolarised. Then r²SCAN relaxed it for up to about eight steps at one k-point, with the channel's inner planes held, and lined up the two sides by the potentials at their atoms. The insulator's edges are medians over 6 cells of the glass alone, which PET-MAD quenched and r²SCAN relaxed. They are from PBE0 with 1/ε∞ of exact exchange, in one snapshot of PET-MAD's zero-point and 300 K vibrations. The channel's edges are HSE06's at r²SCAN's lattice, with the valence edge raised as spin–orbit coupling raises r²SCAN's. The code is our DFT code, but for the channel's lattice and spin–orbit shift and the glass's ε∞, which are VASP's.", "check_against_measurements": {"summary": "This method failed its check, against internal photoemission from one group on 12 channels and photoemission from seven groups on silicon. Between channels, a change in the insulator's conduction edge over the channel's valence edge was 0.68 eV off (root mean square), where 0.5 was allowed and predicting no change gives 0.70. A change of insulator was 0.69 eV off for electrons, against 0.64, and 0.87 for holes, against 0.92. Without silica, both were about twice as far off as predicting no change. Against internal photoemission, the conduction edges of insulators other than silica lay 0.5 eV too low on silicon, on average, and 0.5 eV too high on germanium. Barriers for holes were 0.7 eV too high on average, and Al₂O₃'s and HfO₂'s on silicon 0.9 to 2.3 eV too high. Nine of the alloy channels weren't compared, SiGe among them. The channel's gap, which the barrier for electrons subtracts, is unchecked, as are the density, the permittivity and the bonds.", "properties": {}}, "caveats": ["The potential feels no long-range field, and it sets where the ions near the interface end up, and so the interface's dipole. Melting eight pairs again in r²SCAN moved their mean barriers by up to 0.7 eV, and the standard errors leave that out.", "A stack has a gap if r²SCAN gives it over 0.3 eV at its one k-point. The others are averaged in, and the mean is unsound if they are the majority.", "By our own rule, a cell is partly crystallised if its cations' strongest Bragg peak is over half a perfect crystal's. Glassy ones have 0.15 to 0.4 of it, and some lie between.", "The hybrid's gaps of these glasses can miss those of real films by about 2 eV either way. Silica's is 9.9 eV against a measured 8.9 (Afanas'ev and Stesmans, 2000)."], "against_photoemission": "This very pair wasn't compared. In the check's Ta₂O₅ on Si, the barrier for holes is 0.53 eV above one group's measured value. This design may miss by another amount.", "this_stack": {"electron_barrier_ev": 0.636, "hole_barrier_ev": 4.128, "r2scan_gap_at_one_k_point_ev": 0.706}, "mean_of_all_stacks": {"electron_barrier_ev": 0.82, "hole_barrier_ev": 3.944, "percent_with_a_gap": 90.0}, "partly_crystallised": false, "strongest_bragg_peak_of_the_cations": 0.257, "mean_atom_of_the_channel_faces": {"bonds_to_insulator_anions": 2.188, "bonds_to_insulator_cations": 0.0, "bonds_along_the_face": 0.0, "share_with_under_four_bonds": 0.062}, "largest_force_left_ev_angstrom": 0.088, "quench_ps": 13.8, "structure_from_learned_potential": {"lattice_angstrom": [[10.99, 0.0, 0.0], [0.0, 10.99, 0.0], [0.0, 0.0, 32.618]], "sites_fractional": [["Si", 0.011, 0.0242, 0.4223], ["Si", 0.2198, 0.2217, 0.4206], ["Si", 0.0174, 0.472, 0.4358], ["Si", 0.2944, 0.8028, 0.4263], ["Si", 0.4989, 0.9995, 0.4114], ["Si", 0.6974, 0.203, 0.4241], ["Si", 0.5187, 0.539, 0.4152], ["Si", 0.7349, 0.7235, 0.4216], ["Ge", 0.1135, 0.3652, 0.38], ["Si", 0.3687, 0.1295, 0.3768], ["Ge", 0.1259, 0.8767, 0.3837], ["Si", 0.3747, 0.6477, 0.3785], ["Ge", 0.6166, 0.3687, 0.3825], ["Si", 0.8652, 0.1276, 0.3818], ["Ge", 0.6307, 0.8649, 0.3771], ["Si", 0.8917, 0.6145, 0.3876], ["Si", 0.9902, 0.2458, 0.3369], ["Ge", 0.2462, 0.9984, 0.3363], ["Si", 0.0013, 0.7459, 0.3407], ["Ge", 0.2483, 0.5022, 0.3398], ["Si", 0.4962, 0.2518, 0.3364], ["Ge", 0.7533, 0.9994, 0.3366], ["Si", 0.5006, 0.752, 0.3342], ["Ge", 0.7568, 0.4975, 0.3409], ["Si", 0.1236, 0.1264, 0.2948], ["Si", 0.3764, 0.3736, 0.2948], ["Si", 0.1236, 0.6264, 0.2948], ["Si", 0.3764, 0.8736, 0.2948], ["Si", 0.6236, 0.1264, 0.2948], ["Si", 0.8764, 0.3736, 0.2948], ["Si", 0.6236, 0.6264, 0.2948], ["Si", 0.8764, 0.8736, 0.2948], ["Si", 0.9986, 0.0014, 0.2536], ["Si", 0.2514, 0.2486, 0.2536], ["Si", 0.9986, 0.5014, 0.2536], ["Si", 0.2514, 0.7486, 0.2536], ["Si", 0.4986, 0.0014, 0.2536], ["Si", 0.7514, 0.2486, 0.2536], ["Si", 0.4986, 0.5014, 0.2536], ["Si", 0.7514, 0.7486, 0.2536], ["Ge", 0.1236, 0.3736, 0.2115], ["Si", 0.3764, 0.1264, 0.2115], ["Ge", 0.1236, 0.8736, 0.2115], ["Si", 0.3764, 0.6264, 0.2115], ["Ge", 0.6236, 0.3736, 0.2115], ["Si", 0.8764, 0.1264, 0.2115], ["Ge", 0.6236, 0.8736, 0.2115], ["Si", 0.8764, 0.6264, 0.2115], ["Si", 0.9986, 0.2486, 0.1685], ["Ge", 0.2514, 0.0014, 0.1685], ["Si", 0.9986, 0.7486, 0.1685], ["Ge", 0.2514, 0.5014, 0.1685], ["Si", 0.4986, 0.2486, 0.1685], ["Ge", 0.7514, 0.0014, 0.1685], ["Si", 0.4986, 0.7486, 0.1685], ["Ge", 0.7514, 0.5014, 0.1685], ["Si", 0.1236, 0.1264, 0.1264], ["Si", 0.3764, 0.3736, 0.1264], ["Si", 0.1236, 0.6264, 0.1264], ["Si", 0.3764, 0.8736, 0.1264], ["Si", 0.6236, 0.1264, 0.1264], ["Si", 0.8764, 0.3736, 0.1264], ["Si", 0.6236, 0.6264, 0.1264], ["Si", 0.8764, 0.8736, 0.1264], ["Si", 0.997, 0.0022, 0.0856], ["Si", 0.2492, 0.2518, 0.0854], ["Si", 0.9971, 0.5049, 0.0847], ["Si", 0.241, 0.7595, 0.0872], ["Si", 0.4973, 0.0029, 0.0849], ["Si", 0.7421, 0.2532, 0.0854], ["Si", 0.4941, 0.5087, 0.0853], ["Si", 0.7529, 0.7481, 0.081], ["Ge", 0.1261, 0.3812, 0.0439], ["Si", 0.3738, 0.1313, 0.0438], ["Ge", 0.0854, 0.8477, 0.0438], ["Si", 0.3879, 0.6612, 0.0488], ["Ge", 0.6016, 0.3656, 0.0431], ["Si", 0.8731, 0.1309, 0.0456], ["Ge", 0.6199, 0.8766, 0.0402], ["Si", 0.8817, 0.6225, 0.0367], ["Si", 0.9762, 0.2729, 0.0058], ["Ge", 0.2344, 0.9807, 0.0128], ["Si", 0.0098, 0.6666, 0.9781], ["Ge", 0.2573, 0.5354, 0.0106], ["Si", 0.5059, 0.2234, 0.9908], ["Ge", 0.7341, 0.0249, 0.9987], ["Si", 0.4816, 0.8047, 0.989], ["Ge", 0.7573, 0.4673, 0.0023], ["Ta", 0.878, 0.867, 0.5047], ["O", 0.6657, 0.9027, 0.7544], ["O", 0.2504, 0.6462, 0.7406], ["O", 0.3407, 0.4047, 0.7117], ["O", 0.2748, 0.8269, 0.5563], ["O", 0.3829, 0.0035, 0.818], ["O", 0.6649, 0.7151, 0.6166], ["O", 0.966, 0.8615, 0.8685], ["O", 0.4252, 0.0739, 0.6677], ["O", 0.3674, 0.3474, 0.8763], ["O", 0.4722, 0.777, 0.7829], ["O", 0.9418, 0.9775, 0.4635], ["Ta", 0.8579, 0.6018, 0.8028], ["O", 0.3147, 0.8801, 0.888], ["O", 0.5934, 0.5852, 0.5375], ["Ta", 0.4616, 0.2292, 0.9002], ["O", 0.0291, 0.8057, 0.5155], ["Ta", 0.7778, 0.3163, 0.8555], ["O", 0.6309, 0.4918, 0.6071], ["Ta", 0.9344, 0.0238, 0.8426], ["O", 0.4021, 0.9067, 0.4351], ["O", 0.866, 0.9315, 0.692], ["O", 0.2741, 0.2317, 0.8051], ["O", 0.6055, 0.7296, 0.6992], ["O", 0.8348, 0.1392, 0.7419], ["Ta", 0.8761, 0.5266, 0.7123], ["O", 0.1422, 0.5079, 0.4602], ["Ta", 0.3733, 0.5251, 0.7491], ["O", 0.7654, 0.4519, 0.8229], ["O", 0.361, 0.4733, 0.973], ["O", 0.0879, 0.0615, 0.8187], ["O", 0.0503, 0.1887, 0.9731], ["Ta", 0.8154, 0.9729, 0.7448], ["Ta", 0.0217, 0.9356, 0.6606], ["O", 0.7983, 0.6589, 0.7439], ["O", 0.8839, 0.5791, 0.6107], ["Ta", 0.654, 0.9293, 0.8993], ["O", 0.2802, 0.5737, 0.5243], ["O", 0.8243, 0.4984, 0.537], ["O", 0.8588, 0.1858, 0.8312], ["Ta", 0.2578, 0.1119, 0.6774], ["O", 0.1209, 0.3221, 0.9106], ["O", 0.4118, 0.3713, 0.5217], ["O", 0.3479, 0.4708, 0.8011], ["Ta", 0.2451, 0.0815, 0.7939], ["O", 0.3469, 0.878, 0.9839], ["O", 0.5152, 0.0548, 0.8939], ["Ta", 0.6195, 0.7258, 0.7584], ["O", 0.8868, 0.2308, 0.5462], ["O", 0.0044, 0.0872, 0.8944], ["O", 0.1801, 0.5094, 0.6411], ["Ta", 0.397, 0.8344, 0.8332], ["O", 0.9059, 0.935, 0.7904], ["Ta", 0.6062, 0.6081, 0.6571], ["O", 0.0431, 0.785, 0.6352], ["O", 0.9744, 0.7946, 0.9534], ["Ta", 0.0451, 0.6169, 0.6235], ["O", 0.2446, 0.7603, 0.4699], ["O", 0.5968, 0.094, 0.4343], ["O", 0.0047, 0.6984, 0.7872], ["Ta", 0.306, 0.5142, 0.859], ["O", 0.6922, 0.1687, 0.6845], ["O", 0.5228, 0.3259, 0.9472], ["O", 0.7465, 0.9886, 0.9452], ["O", 0.4283, 0.5064, 0.4533], ["Ta", 0.1299, 0.1555, 0.9227], ["O", 0.7393, 0.2531, 0.4685], ["Ta", 0.1338, 0.7641, 0.7576], ["O", 0.9994, 0.6072, 0.6872], ["O", 0.2653, 0.2919, 0.4613], ["O", 0.761, 0.9921, 0.8611], ["O", 0.2471, 0.0893, 0.7338], ["Ta", 0.0532, 0.4715, 0.8906], ["O", 0.5387, 0.5646, 0.7514], ["Ta", 0.5074, 0.517, 0.9453], ["O", 0.8006, 0.755, 0.5451], ["O", 0.971, 0.5851, 0.9348], ["O", 0.8925, 0.373, 0.8912], ["O", 0.7131, 0.6937, 0.8097], ["O", 0.9261, 0.4049, 0.4687], ["O", 0.1506, 0.6357, 0.9854], ["O", 0.8194, 0.9967, 0.5386], ["O", 0.5025, 0.6751, 0.9669], ["Ta", 0.5328, 0.441, 0.5582], ["O", 0.1871, 0.9877, 0.6473], ["Ta", 0.1913, 0.7275, 0.5265], ["O", 0.655, 0.3318, 0.5403], ["O", 0.6566, 0.1081, 0.6002], ["Ta", 0.8797, 0.2031, 0.6859], ["O", 0.1193, 0.12, 0.4352], ["O", 0.8577, 0.2212, 0.6289], ["O", 0.2063, 0.0213, 0.9567], ["Ta", 0.5671, 0.1592, 0.648], ["O", 0.6198, 0.2713, 0.8741], ["O", 0.4406, 0.5635, 0.6642], ["O", 0.6327, 0.1503, 0.991], ["O", 0.9297, 0.0008, 0.6141], ["O", 0.133, 0.4647, 0.8407], ["Ta", 0.8269, 0.1073, 0.5841], ["Ta", 0.3024, 0.4503, 0.4855], ["O", 0.921, 0.3587, 0.6973], ["O", 0.3899, 0.4458, 0.5955], ["Ta", 0.7458, 0.6193, 0.5724], ["Ta", 0.3681, 0.9792, 0.9289], ["O", 0.2216, 0.8596, 0.7919], ["O", 0.4992, 0.3058, 0.6454], ["O", 0.2525, 0.2631, 0.6526], ["O", 0.9303, 0.6075, 0.8601], ["O", 0.4636, 0.5472, 0.8921], ["O", 0.6808, 0.5098, 0.9553], ["O", 0.7449, 0.7703, 0.9051], ["O", 0.0989, 0.638, 0.5712], ["O", 0.2015, 0.5513, 0.9059], ["O", 0.5423, 0.836, 0.862], ["O", 0.9202, 0.479, 0.7663], ["Ta", 0.9078, 0.7394, 0.9018], ["Ta", 0.3302, 0.429, 0.648], ["O", 0.0848, 0.8648, 0.7149], ["O", 0.5221, 0.891, 0.946], ["O", 0.63, 0.6225, 0.4336], ["O", 0.3186, 0.6771, 0.8415], ["O", 0.7253, 0.5119, 0.6836], ["O", 0.8777, 0.3646, 0.9849], ["Ta", 0.8137, 0.3454, 0.5116], ["O", 0.0292, 0.1171, 0.6836], ["O", 0.4165, 0.1487, 0.9561], ["O", 0.2915, 0.1284, 0.8959], ["O", 0.7825, 0.788, 0.4636]]}, "structure_after_r2scan": {"lattice_angstrom": [[10.99, 0.0, 0.0], [0.0, 10.99, 0.0], [0.0, 0.0, 32.618]], "sites_fractional": [["Si", 0.0143, 0.0199, 0.4213], ["Si", 0.2228, 0.2156, 0.4197], ["Si", 0.0242, 0.4692, 0.435], ["Si", 0.2995, 0.798, 0.4239], ["Si", 0.5014, 0.9955, 0.4106], ["Si", 0.6993, 0.1992, 0.4226], ["Si", 0.5212, 0.5341, 0.4128], ["Si", 0.7349, 0.7174, 0.4196], ["Ge", 0.1182, 0.3622, 0.3799], ["Si", 0.3717, 0.1257, 0.3766], ["Ge", 0.1284, 0.8729, 0.3835], ["Si", 0.3785, 0.6454, 0.3773], ["Ge", 0.6179, 0.3641, 0.3817], ["Si", 0.8673, 0.1242, 0.3819], ["Ge", 0.6328, 0.8619, 0.3765], ["Si", 0.8956, 0.6115, 0.3882], ["Si", 0.9909, 0.2453, 0.3367], ["Ge", 0.2463, 0.9978, 0.3359], ["Si", 0.0017, 0.7446, 0.3403], ["Ge", 0.2495, 0.5021, 0.3391], ["Si", 0.4954, 0.2499, 0.3357], ["Ge", 0.7536, 0.9993, 0.336], ["Si", 0.5015, 0.752, 0.3332], ["Ge", 0.7577, 0.4967, 0.3407], ["Si", 0.1236, 0.1264, 0.2948], ["Si", 0.3764, 0.3736, 0.2948], ["Si", 0.1236, 0.6264, 0.2948], ["Si", 0.3764, 0.8736, 0.2948], ["Si", 0.6236, 0.1264, 0.2948], ["Si", 0.8764, 0.3736, 0.2948], ["Si", 0.6236, 0.6264, 0.2948], ["Si", 0.8764, 0.8736, 0.2948], ["Si", 0.9986, 0.0014, 0.2536], ["Si", 0.2514, 0.2486, 0.2536], ["Si", 0.9986, 0.5014, 0.2536], ["Si", 0.2514, 0.7486, 0.2536], ["Si", 0.4986, 0.0014, 0.2536], ["Si", 0.7514, 0.2486, 0.2536], ["Si", 0.4986, 0.5014, 0.2536], ["Si", 0.7514, 0.7486, 0.2536], ["Ge", 0.1236, 0.3736, 0.2115], ["Si", 0.3764, 0.1264, 0.2115], ["Ge", 0.1236, 0.8736, 0.2115], ["Si", 0.3764, 0.6264, 0.2115], ["Ge", 0.6236, 0.3736, 0.2115], ["Si", 0.8764, 0.1264, 0.2115], ["Ge", 0.6236, 0.8736, 0.2115], ["Si", 0.8764, 0.6264, 0.2115], ["Si", 0.9986, 0.2486, 0.1685], ["Ge", 0.2514, 0.0014, 0.1685], ["Si", 0.9986, 0.7486, 0.1685], ["Ge", 0.2514, 0.5014, 0.1685], ["Si", 0.4986, 0.2486, 0.1685], ["Ge", 0.7514, 0.0014, 0.1685], ["Si", 0.4986, 0.7486, 0.1685], ["Ge", 0.7514, 0.5014, 0.1685], ["Si", 0.1236, 0.1264, 0.1264], ["Si", 0.3764, 0.3736, 0.1264], ["Si", 0.1236, 0.6264, 0.1264], ["Si", 0.3764, 0.8736, 0.1264], ["Si", 0.6236, 0.1264, 0.1264], ["Si", 0.8764, 0.3736, 0.1264], ["Si", 0.6236, 0.6264, 0.1264], ["Si", 0.8764, 0.8736, 0.1264], ["Si", 0.0003, 0.9992, 0.0859], ["Si", 0.2519, 0.2494, 0.0854], ["Si", 0.001, 0.5017, 0.0842], ["Si", 0.2425, 0.7584, 0.087], ["Si", 0.4999, 0.0006, 0.085], ["Si", 0.744, 0.251, 0.0853], ["Si", 0.4972, 0.5071, 0.085], ["Si", 0.756, 0.7462, 0.081], ["Ge", 0.1312, 0.3782, 0.0428], ["Si", 0.3765, 0.1281, 0.0433], ["Ge", 0.0868, 0.8457, 0.0421], ["Si", 0.3888, 0.6587, 0.0483], ["Ge", 0.6059, 0.3656, 0.0419], ["Si", 0.8788, 0.1294, 0.0463], ["Ge", 0.6259, 0.8765, 0.0404], ["Si", 0.8861, 0.6194, 0.0361], ["Si", 0.9824, 0.2672, 0.0057], ["Ge", 0.2403, 0.9748, 0.0139], ["Si", 0.018, 0.6651, 0.9795], ["Ge", 0.2624, 0.5315, 0.0103], ["Si", 0.5131, 0.2196, 0.9925], ["Ge", 0.7397, 0.0256, 0.0008], ["Si", 0.4848, 0.7912, 0.9941], ["Ge", 0.7663, 0.4621, 0.0019], ["Ta", 0.8827, 0.8525, 0.5015], ["O", 0.6786, 0.8865, 0.7527], ["O", 0.2658, 0.6328, 0.7405], ["O", 0.3514, 0.3893, 0.7119], ["O", 0.2635, 0.8189, 0.5525], ["O", 0.3961, 0.9917, 0.8172], ["O", 0.6774, 0.6987, 0.6169], ["O", 0.9802, 0.854, 0.8682], ["O", 0.4399, 0.0498, 0.6655], ["O", 0.3797, 0.3391, 0.8764], ["O", 0.4865, 0.7655, 0.7836], ["O", 0.9487, 0.9672, 0.4627], ["Ta", 0.8726, 0.5884, 0.8025], ["O", 0.3284, 0.8731, 0.8882], ["O", 0.6017, 0.5693, 0.5377], ["Ta", 0.4736, 0.221, 0.9014], ["O", 0.0277, 0.7743, 0.5089], ["Ta", 0.7891, 0.3062, 0.8557], ["O", 0.6394, 0.4754, 0.6069], ["Ta", 0.9461, 0.0147, 0.8429], ["O", 0.4038, 0.9038, 0.4345], ["O", 0.8833, 0.9069, 0.6917], ["O", 0.2907, 0.2181, 0.8017], ["O", 0.6154, 0.7102, 0.699], ["O", 0.8481, 0.121, 0.7408], ["Ta", 0.8886, 0.5101, 0.7117], ["O", 0.1463, 0.5066, 0.4617], ["Ta", 0.3841, 0.5088, 0.75], ["O", 0.7793, 0.4401, 0.8218], ["O", 0.3684, 0.4714, 0.9728], ["O", 0.0989, 0.0525, 0.8171], ["O", 0.0578, 0.1802, 0.9736], ["Ta", 0.8291, 0.9548, 0.7438], ["Ta", 0.0336, 0.9166, 0.6583], ["O", 0.8094, 0.6413, 0.7431], ["O", 0.8928, 0.5619, 0.6091], ["Ta", 0.6651, 0.9219, 0.9019], ["O", 0.2941, 0.564, 0.5244], ["O", 0.8312, 0.4849, 0.5354], ["O", 0.8691, 0.1754, 0.8309], ["Ta", 0.2742, 0.0889, 0.6761], ["O", 0.1327, 0.3166, 0.9129], ["O", 0.4231, 0.3629, 0.5195], ["O", 0.3569, 0.4572, 0.8019], ["Ta", 0.2571, 0.0675, 0.7928], ["O", 0.3556, 0.873, 0.9851], ["O", 0.5275, 0.0464, 0.8945], ["Ta", 0.6303, 0.7114, 0.7584], ["O", 0.8988, 0.2163, 0.5448], ["O", 0.019, 0.0811, 0.8932], ["O", 0.1926, 0.4906, 0.6392], ["Ta", 0.4107, 0.825, 0.8348], ["O", 0.9158, 0.9233, 0.7908], ["Ta", 0.618, 0.5892, 0.6564], ["O", 0.0537, 0.7658, 0.6329], ["O", 0.9808, 0.7895, 0.9532], ["Ta", 0.0547, 0.5974, 0.6209], ["O", 0.2518, 0.7491, 0.4674], ["O", 0.5992, 0.0905, 0.4336], ["O", 0.0177, 0.687, 0.786], ["Ta", 0.3177, 0.5053, 0.8601], ["O", 0.7092, 0.1384, 0.6827], ["O", 0.5265, 0.3201, 0.9484], ["O", 0.7548, 0.9816, 0.9471], ["O", 0.4291, 0.4978, 0.4506], ["Ta", 0.1415, 0.1483, 0.9238], ["O", 0.7419, 0.2487, 0.4674], ["Ta", 0.1488, 0.7509, 0.7568], ["O", 0.0103, 0.5879, 0.6852], ["O", 0.2677, 0.2844, 0.4613], ["O", 0.775, 0.9836, 0.8633], ["O", 0.2619, 0.0681, 0.7324], ["Ta", 0.0639, 0.4636, 0.8921], ["O", 0.5489, 0.5497, 0.7525], ["Ta", 0.5164, 0.5126, 0.9459], ["O", 0.8061, 0.7404, 0.5437], ["O", 0.9824, 0.5801, 0.935], ["O", 0.9041, 0.3643, 0.8908], ["O", 0.7277, 0.6818, 0.8087], ["O", 0.9375, 0.3925, 0.4678], ["O", 0.1602, 0.6345, 0.984], ["O", 0.8322, 0.98, 0.5384], ["O", 0.5155, 0.6698, 0.9675], ["Ta", 0.5425, 0.4214, 0.5572], ["O", 0.1987, 0.9685, 0.6454], ["Ta", 0.1941, 0.7107, 0.5224], ["O", 0.6662, 0.3161, 0.5404], ["O", 0.6695, 0.0934, 0.598], ["Ta", 0.8928, 0.1851, 0.6849], ["O", 0.1213, 0.1159, 0.4351], ["O", 0.8716, 0.2053, 0.628], ["O", 0.2166, 0.0139, 0.957], ["Ta", 0.5814, 0.1374, 0.647], ["O", 0.6322, 0.2632, 0.8757], ["O", 0.4512, 0.5447, 0.6629], ["O", 0.6424, 0.1498, 0.9892], ["O", 0.9415, 0.9854, 0.6131], ["O", 0.1427, 0.4559, 0.8419], ["Ta", 0.8383, 0.0934, 0.5821], ["Ta", 0.3084, 0.4417, 0.4841], ["O", 0.9307, 0.3406, 0.6976], ["O", 0.4017, 0.4114, 0.596], ["Ta", 0.7528, 0.6056, 0.5709], ["Ta", 0.3806, 0.9704, 0.9305], ["O", 0.2329, 0.8496, 0.7909], ["O", 0.517, 0.2851, 0.6484], ["O", 0.2668, 0.2419, 0.6529], ["O", 0.9418, 0.5986, 0.8597], ["O", 0.472, 0.5419, 0.8923], ["O", 0.6895, 0.501, 0.9544], ["O", 0.7568, 0.7631, 0.9054], ["O", 0.1051, 0.6182, 0.5687], ["O", 0.214, 0.5436, 0.9063], ["O", 0.556, 0.8264, 0.8624], ["O", 0.9372, 0.4669, 0.7659], ["Ta", 0.9192, 0.732, 0.9017], ["Ta", 0.3405, 0.4093, 0.6485], ["O", 0.1021, 0.846, 0.7126], ["O", 0.5304, 0.882, 0.9468], ["O", 0.631, 0.6165, 0.4326], ["O", 0.33, 0.6676, 0.8411], ["O", 0.7371, 0.4938, 0.683], ["O", 0.8841, 0.3571, 0.9837], ["Ta", 0.8259, 0.3324, 0.5097], ["O", 0.0406, 0.0976, 0.6824], ["O", 0.4289, 0.1388, 0.9564], ["O", 0.3026, 0.1222, 0.8966], ["O", 0.7769, 0.784, 0.4624]]}, "definitions": "The barrier for holes is the channel's valence edge less the insulator's, and that for electrons is the insulator's conduction edge less the channel's. By our own rule, the glass's valence edge passes over one filled level for every 20 anions, which in oxides usually puts it 0.2 to 0.7 eV under the highest, and with nitrogen can put it further. Its conduction edge passes over up to as many empty levels that are spread over fewer than ten atoms.", "run_times": ["r²SCAN and HSE06 on the channel's crystal in our DFT code (8 atoms): 120 s on 16 vCPUs (Intel Xeon).", "melt, quench and vibrations of the glass with PET-MAD, 6 runs (98 atoms): 900 to 1,981 s each on 4 vCPUs (AMD EPYC, Intel Xeon).", "r²SCAN relaxation of the glass in our DFT code, 6 runs (98 atoms): 135 to 507 s each on 16 vCPUs (AMD EPYC, Intel Xeon).", "levels of the glass in our DFT code, once with HSE06 and twice with dielectric-dependent PBE0, 6 runs (98 atoms): 205 to 414 s each on 16 vCPUs (AMD EPYC).", "melt and quench of the insulator on the channel with PET-MAD, 10 runs (216 atoms): 1,011 to 1,139 s each on 16 vCPUs (AMD EPYC).", "r²SCAN relaxation of the stack in our DFT code, 10 runs (216 atoms): 142 to 474 s each on 16 vCPUs (AMD EPYC, Intel Xeon)."]}